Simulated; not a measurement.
{"material": "amorphous Ga₀.₆Ge₀.₄O₁.₂₄N₀.₃₁ on GaN", "family": "amorphous insulators on GaN and silicon carbide", "design": {"channel": "GaN", "host": "Ga", "guest": "Ge", "share": 0.4, "nitrogen": 0.2}, "what": "one periodic stack of amorphous Ga₀.₆Ge₀.₄O₁.₂₄N₀.₃₁ and GaN(0001), with two interfaces", "formula": "Ga150Ge20H18N136O70", "method": "Quenched from the melt with the learned potential PET-MAD, and partly relaxed in r²SCAN with the channel's inner planes held. The barriers use this stack's line-up, HSE06 edges for the channel, and dielectric-dependent PBE0 edges for the vibrating glass. The channel is two mirrored halves, whose backs are capped with hydrogen and face each other across a gap.", "check_against_measurements": {"summary": "Barriers for holes were compared with 18 photoemission values from three groups, mostly of simple oxides on GaN. A change of insulator within one group's values was 0.63 eV off, against 1.03 eV for predicting no change, but among the metal oxides alone it was hardly better than predicting no change. Barriers for electrons failed the same check (1.6 eV off, no better than no change), and oxynitrides, the interface's own dipole and the other properties are unchecked.", "properties": {"barrier for holes": {"bar": "missed, with an error in a change of 0.63 eV, where 0.5 was allowed and predicting no change gives 1.03", "least_change_taken_as_resolved": "0.65 eV"}}, "failed": {"barrier for electrons": "an error in a change of 1.63 eV, against a bar of 0.50 and 1.60 for predicting no change"}}, "known_limit": "Against 12 measured cases on GaN and SiC, ten of this method's conduction edges were within about 0.8 eV, as often high as low. MgO's was about 3 eV too low, and that of an oxide of Al and Ti 1.5 eV too high. So a change in the barrier for electrons between insulators was no better than predicting none.", "caveats": ["By our own rule, a cell is partly crystallised if its cations' strongest Bragg peak is over half a perfect crystal's. Glassy ones have 0.15 to 0.4 of it, and some lie between.", "The hybrid's gaps of these glasses can miss those of real films by about 2 eV either way. Silica's is 9.9 eV against a measured 8.9 (Afanas'ev and Stesmans, 2000), and MgO's barriers on GaN are 2.3 eV for holes and 0.1 for electrons, against a measured 1.2 and 2.8 (Supardan and colleagues, 2019)."], "against_photoemission": "This very pair wasn't compared. In the check's Ga₂O₃ on GaN, the insulator's conduction edge over the channel's valence edge is 0.38 eV below one group's measured value, and the barrier for holes is within 0.1 eV of one group's measured value. Nitrogen moves the valence edge, and this design may miss by another amount.", "quench_ps": 13.8, "partly_crystallised": false, "strongest_bragg_peak_of_the_cations": 0.198, "barriers_ev": {"electrons": 0.247, "holes": 0.858}, "r2scan_gap_at_one_k_point_ev": 1.669, "largest_force_left_ev_angstrom": 0.092, "structure_from_learned_potential": {"lattice_angstrom": [[9.567, 5.524, 0.0], [-9.567, 5.524, 0.0], [0.0, 0.0, 47.076]], "sites_fractional": [["Ga", 0.0074, 0.5028, 0.5947], ["Ga", 0.1716, 0.8375, 0.5942], ["Ga", 0.0092, 0.0112, 0.5958], ["Ga", 0.1747, 0.34, 0.5938], ["Ga", 0.3465, 0.6764, 0.5971], ["Ga", 0.3395, 0.1665, 0.5982], ["Ga", 0.5037, 0.5094, 0.5981], ["Ga", 0.6735, 0.8418, 0.5965], ["Ga", 0.5153, 0.0153, 0.5945], ["Ga", 0.6728, 0.3418, 0.5952], ["Ga", 0.8409, 0.6752, 0.5961], ["Ga", 0.8419, 0.1781, 0.5951], ["N", 0.1762, 0.6718, 0.5828], ["N", 0.3413, 0.0035, 0.5824], ["N", 0.1774, 0.1726, 0.5827], ["N", 0.3418, 0.5091, 0.5823], ["N", 0.5092, 0.8445, 0.5824], ["N", 0.5023, 0.3394, 0.5842], ["N", 0.6717, 0.6725, 0.583], ["N", 0.8407, 0.0093, 0.5826], ["N", 0.6772, 0.1803, 0.5806], ["N", 0.8413, 0.5079, 0.5826], ["N", 0.0059, 0.8416, 0.582], ["N", 0.0087, 0.3399, 0.5806], ["Ga", 0.1685, 0.6671, 0.541], ["Ga", 0.3346, 0.001, 0.5408], ["Ga", 0.1683, 0.1669, 0.541], ["Ga", 0.3353, 0.5018, 0.541], ["Ga", 0.5011, 0.8345, 0.541], ["Ga", 0.4997, 0.3342, 0.5418], ["Ga", 0.6668, 0.6671, 0.5414], ["Ga", 0.834, 0.0011, 0.5411], ["Ga", 0.6682, 0.1685, 0.54], ["Ga", 0.8342, 0.501, 0.5409], ["Ga", 0.0001, 0.8342, 0.5407], ["Ga", 0.0007, 0.3339, 0.54], ["N", 0.0, 0.5, 0.5272], ["N", 0.1667, 0.8333, 0.5272], ["N", 0.0, 0.0, 0.5272], ["N", 0.1667, 0.3333, 0.5272], ["N", 0.3333, 0.6667, 0.5272], ["N", 0.3333, 0.1667, 0.5272], ["N", 0.5, 0.5, 0.5272], ["N", 0.6667, 0.8333, 0.5272], ["N", 0.5, 0.0, 0.5272], ["N", 0.6667, 0.3333, 0.5272], ["N", 0.8333, 0.6667, 0.5272], ["N", 0.8333, 0.1667, 0.5272], ["Ga", 0.0, 0.5, 0.4857], ["Ga", 0.1667, 0.8333, 0.4857], ["Ga", 0.0, 0.0, 0.4857], ["Ga", 0.1667, 0.3333, 0.4857], ["Ga", 0.3333, 0.6667, 0.4857], ["Ga", 0.3333, 0.1667, 0.4857], ["Ga", 0.5, 0.5, 0.4857], ["Ga", 0.6667, 0.8333, 0.4857], ["Ga", 0.5, 0.0, 0.4857], ["Ga", 0.6667, 0.3333, 0.4857], ["Ga", 0.8333, 0.6667, 0.4857], ["Ga", 0.8333, 0.1667, 0.4857], ["N", 0.1667, 0.6667, 0.4721], ["N", 0.3333, 1.0, 0.4721], ["N", 0.1667, 0.1667, 0.4721], ["N", 0.3333, 0.5, 0.4721], ["N", 0.5, 0.8333, 0.4721], ["N", 0.5, 0.3333, 0.4721], ["N", 0.6667, 0.6667, 0.4721], ["N", 0.8333, 1.0, 0.4721], ["N", 0.6667, 0.1667, 0.4721], ["N", 0.8333, 0.5, 0.4721], ["N", 0.0, 0.8333, 0.4721], ["N", 1.0, 0.3333, 0.4721], ["Ga", 0.1667, 0.6667, 0.4305], ["Ga", 0.3333, 1.0, 0.4305], ["Ga", 0.1667, 0.1667, 0.4305], ["Ga", 0.3333, 0.5, 0.4305], ["Ga", 0.5, 0.8333, 0.4305], ["Ga", 0.5, 0.3333, 0.4305], ["Ga", 0.6667, 0.6667, 0.4305], ["Ga", 0.8333, 1.0, 0.4305], ["Ga", 0.6667, 0.1667, 0.4305], ["Ga", 0.8333, 0.5, 0.4305], ["Ga", 0.0, 0.8333, 0.4305], ["Ga", 1.0, 0.3333, 0.4305], ["N", 0.0, 0.5, 0.4169], ["N", 0.1667, 0.8333, 0.4169], ["N", 0.0, 0.0, 0.4169], ["N", 0.1667, 0.3333, 0.4169], ["N", 0.3333, 0.6667, 0.4169], ["N", 0.3333, 0.1667, 0.4169], ["N", 0.5, 0.5, 0.4169], ["N", 0.6667, 0.8333, 0.4169], ["N", 0.5, 0.0, 0.4169], ["N", 0.6667, 0.3333, 0.4169], ["N", 0.8333, 0.6667, 0.4169], ["N", 0.8333, 0.1667, 0.4169], ["Ga", 0.0, 0.5, 0.3753], ["Ga", 0.1667, 0.8333, 0.3753], ["Ga", 0.0, 0.0, 0.3753], ["Ga", 0.1667, 0.3333, 0.3753], ["Ga", 0.3333, 0.6667, 0.3753], ["Ga", 0.3333, 0.1667, 0.3753], ["Ga", 0.5, 0.5, 0.3753], ["Ga", 0.6667, 0.8333, 0.3753], ["Ga", 0.5, 0.0, 0.3753], ["Ga", 0.6667, 0.3333, 0.3753], ["Ga", 0.8333, 0.6667, 0.3753], ["Ga", 0.8333, 0.1667, 0.3753], ["N", 0.1667, 0.6667, 0.3617], ["N", 0.3333, 1.0, 0.3617], ["N", 0.1667, 0.1667, 0.3617], ["N", 0.3333, 0.5, 0.3617], ["N", 0.5, 0.8333, 0.3617], ["N", 0.5, 0.3333, 0.3617], ["N", 0.6667, 0.6667, 0.3617], ["N", 0.8333, 1.0, 0.3617], ["N", 0.6667, 0.1667, 0.3617], ["N", 0.8333, 0.5, 0.3617], ["N", 0.0, 0.8333, 0.3617], ["N", 1.0, 0.3333, 0.3617], ["H", 0.3333, 1.0, 0.3401], ["H", 0.1667, 0.1667, 0.3401], ["H", 0.3333, 0.5, 0.3401], ["H", 0.5, 0.8333, 0.3401], ["H", 0.6667, 0.6667, 0.3401], ["H", 0.6667, 0.1667, 0.3401], ["H", 0.8333, 0.5, 0.3401], ["H", 0.0, 0.8333, 0.3401], ["H", 1.0, 0.3333, 0.3401], ["Ga", 0.9968, 0.5028, 0.9988], ["Ga", 0.1671, 0.8344, 0.0002], ["Ga", 0.0005, 0.9964, 0.9978], ["Ga", 0.162, 0.3289, 0.999], ["Ga", 0.3288, 0.6654, 0.9993], ["Ga", 0.3341, 0.167, 0.0005], ["Ga", 0.4948, 0.4941, 0.0009], ["Ga", 0.6631, 0.8267, 0.0001], ["Ga", 0.502, 0.0002, 0.0026], ["Ga", 0.665, 0.3296, 0.002], ["Ga", 0.8272, 0.6559, 0.9987], ["Ga", 0.831, 0.1635, 0.0008], ["N", 0.1645, 0.6664, 0.0136], ["N", 0.3349, 0.0019, 0.0146], ["N", 0.1636, 0.1641, 0.0135], ["N", 0.3278, 0.4972, 0.0125], ["N", 0.4971, 0.8287, 0.0138], ["N", 0.4988, 0.3319, 0.0144], ["N", 0.6632, 0.6603, 0.014], ["N", 0.8332, 0.9963, 0.0124], ["N", 0.6685, 0.1643, 0.0153], ["N", 0.8314, 0.496, 0.0146], ["N", 0.9948, 0.8281, 0.012], ["N", 0.9983, 0.3339, 0.0122], ["Ga", 0.1663, 0.6667, 0.0548], ["Ga", 0.3335, 0.0005, 0.0555], ["Ga", 0.1661, 0.1662, 0.0548], ["Ga", 0.3324, 0.4998, 0.0547], ["Ga", 0.4995, 0.8321, 0.0551], ["Ga", 0.4998, 0.3332, 0.0555], ["Ga", 0.6668, 0.6658, 0.055], ["Ga", 0.8338, 0.9993, 0.0545], ["Ga", 0.6673, 0.1665, 0.056], ["Ga", 0.8337, 0.5002, 0.0553], ["Ga", 0.999, 0.8326, 0.0542], ["Ga", 0.0001, 0.3341, 0.0544], ["N", 0.0, 0.5, 0.0688], ["N", 0.1667, 0.8333, 0.0688], ["N", 0.0, 0.0, 0.0688], ["N", 0.1667, 0.3333, 0.0688], ["N", 0.3333, 0.6667, 0.0688], ["N", 0.3333, 0.1667, 0.0688], ["N", 0.5, 0.5, 0.0688], ["N", 0.6667, 0.8333, 0.0688], ["N", 0.5, 0.0, 0.0688], ["N", 0.6667, 0.3333, 0.0688], ["N", 0.8333, 0.6667, 0.0688], ["N", 0.8333, 0.1667, 0.0688], ["Ga", 0.0, 0.5, 0.1103], ["Ga", 0.1667, 0.8333, 0.1103], ["Ga", 0.0, 0.0, 0.1103], ["Ga", 0.1667, 0.3333, 0.1103], ["Ga", 0.3333, 0.6667, 0.1103], ["Ga", 0.3333, 0.1667, 0.1103], ["Ga", 0.5, 0.5, 0.1103], ["Ga", 0.6667, 0.8333, 0.1103], ["Ga", 0.5, 0.0, 0.1103], ["Ga", 0.6667, 0.3333, 0.1103], ["Ga", 0.8333, 0.6667, 0.1103], ["Ga", 0.8333, 0.1667, 0.1103], ["N", 0.1667, 0.6667, 0.1239], ["N", 0.3333, 1.0, 0.1239], ["N", 0.1667, 0.1667, 0.1239], ["N", 0.3333, 0.5, 0.1239], ["N", 0.5, 0.8333, 0.1239], ["N", 0.5, 0.3333, 0.1239], ["N", 0.6667, 0.6667, 0.1239], ["N", 0.8333, 1.0, 0.1239], ["N", 0.6667, 0.1667, 0.1239], ["N", 0.8333, 0.5, 0.1239], ["N", 0.0, 0.8333, 0.1239], ["N", 1.0, 0.3333, 0.1239], ["Ga", 0.1667, 0.6667, 0.1655], ["Ga", 0.3333, 1.0, 0.1655], ["Ga", 0.1667, 0.1667, 0.1655], ["Ga", 0.3333, 0.5, 0.1655], ["Ga", 0.5, 0.8333, 0.1655], ["Ga", 0.5, 0.3333, 0.1655], ["Ga", 0.6667, 0.6667, 0.1655], ["Ga", 0.8333, 1.0, 0.1655], ["Ga", 0.6667, 0.1667, 0.1655], ["Ga", 0.8333, 0.5, 0.1655], ["Ga", 0.0, 0.8333, 0.1655], ["Ga", 1.0, 0.3333, 0.1655], ["N", 0.0, 0.5, 0.1791], ["N", 0.1667, 0.8333, 0.1791], ["N", 0.0, 0.0, 0.1791], ["N", 0.1667, 0.3333, 0.1791], ["N", 0.3333, 0.6667, 0.1791], ["N", 0.3333, 0.1667, 0.1791], ["N", 0.5, 0.5, 0.1791], ["N", 0.6667, 0.8333, 0.1791], ["N", 0.5, 0.0, 0.1791], ["N", 0.6667, 0.3333, 0.1791], ["N", 0.8333, 0.6667, 0.1791], ["N", 0.8333, 0.1667, 0.1791], ["Ga", 0.0, 0.5, 0.2207], ["Ga", 0.1667, 0.8333, 0.2207], ["Ga", 0.0, 0.0, 0.2207], ["Ga", 0.1667, 0.3333, 0.2207], ["Ga", 0.3333, 0.6667, 0.2207], ["Ga", 0.3333, 0.1667, 0.2207], ["Ga", 0.5, 0.5, 0.2207], ["Ga", 0.6667, 0.8333, 0.2207], ["Ga", 0.5, 0.0, 0.2207], ["Ga", 0.6667, 0.3333, 0.2207], ["Ga", 0.8333, 0.6667, 0.2207], ["Ga", 0.8333, 0.1667, 0.2207], ["N", 0.1667, 0.6667, 0.2343], ["N", 0.3333, 1.0, 0.2343], ["N", 0.1667, 0.1667, 0.2343], ["N", 0.3333, 0.5, 0.2343], ["N", 0.5, 0.8333, 0.2343], ["N", 0.5, 0.3333, 0.2343], ["N", 0.6667, 0.6667, 0.2343], ["N", 0.8333, 1.0, 0.2343], ["N", 0.6667, 0.1667, 0.2343], ["N", 0.8333, 0.5, 0.2343], ["N", 0.0, 0.8333, 0.2343], ["N", 1.0, 0.3333, 0.2343], ["H", 0.3333, 1.0, 0.2559], ["H", 0.1667, 0.1667, 0.2559], ["H", 0.3333, 0.5, 0.2559], ["H", 0.5, 0.8333, 0.2559], ["H", 0.6667, 0.6667, 0.2559], ["H", 0.6667, 0.1667, 0.2559], ["H", 0.8333, 0.5, 0.2559], ["H", 0.0, 0.8333, 0.2559], ["H", 1.0, 0.3333, 0.2559], ["N", 0.567, 0.9414, 0.7555], ["Ga", 0.8437, 0.4912, 0.7026], ["N", 0.7886, 0.3064, 0.6874], ["Ga", 0.1121, 0.1338, 0.8833], ["O", 0.6355, 0.3373, 0.8702], ["O", 0.6997, 0.054, 0.6751], ["N", 0.0213, 0.6352, 0.6901], ["Ga", 0.8395, 0.8443, 0.6502], ["Ga", 0.5438, 0.5752, 0.7845], ["Ga", 0.3247, 0.876, 0.8858], ["O", 0.22, 0.5261, 0.8533], ["Ge", 0.8661, 0.527, 0.9381], ["O", 0.5111, 0.6493, 0.8659], ["Ga", 0.5424, 0.897, 0.6567], ["O", 0.174, 0.3482, 0.6323], ["Ge", 0.785, 0.4668, 0.8541], ["Ga", 0.8963, 0.6858, 0.8092], ["Ge", 0.6809, 0.1794, 0.945], ["Ge", 0.5533, 0.7608, 0.8986], ["N", 0.0187, 0.2527, 0.6801], ["O", 0.603, 0.2797, 0.7764], ["Ga", 0.0675, 0.1015, 0.6707], ["N", 0.1515, 0.7585, 0.8689], ["O", 0.2398, 0.3744, 0.7502], ["Ga", 0.5787, 0.8787, 0.7948], ["Ga", 0.7701, 0.0863, 0.7601], ["Ge", 0.6893, 0.4468, 0.7608], ["O", 0.9369, 0.4542, 0.865], ["O", 0.3326, 0.1886, 0.9617], ["O", 0.9977, 0.5389, 0.9607], ["Ge", 0.0718, 0.3942, 0.6528], ["N", 0.8901, 0.1136, 0.7287], ["O", 0.5895, 0.7197, 0.8099], ["O", 0.1543, 0.8267, 0.6341], ["Ga", 0.9296, 0.3257, 0.896], ["O", 0.7813, 0.4077, 0.819], ["O", 0.6521, 0.7898, 0.9621], ["O", 0.3264, 0.4644, 0.911], ["O", 0.2055, 0.8801, 0.9627], ["O", 0.2764, 0.143, 0.7565], ["O", 0.6709, 0.3461, 0.6355], ["Ge", 0.4144, 0.5986, 0.6648], ["Ge", 0.8341, 0.047, 0.8739], ["Ga", 0.6762, 0.7131, 0.8446], ["O", 0.0255, 0.0199, 0.9578], ["O", 0.7842, 0.1784, 0.8675], ["Ge", 0.7155, 0.2543, 0.7992], ["Ga", 0.0044, 0.669, 0.6529], ["N", 0.7826, 0.6076, 0.9594], ["Ga", 0.1779, 0.6325, 0.7011], ["N", 0.9708, 0.1747, 0.9027], ["O", 0.6235, 0.6593, 0.9123], ["O", 0.7811, 0.9055, 0.8461], ["O", 0.6627, 0.305, 0.9637], ["O", 0.8627, 0.2421, 0.6324], ["Ga", 0.3345, 0.4751, 0.8709], ["O", 0.4218, 0.5044, 0.6946], ["O", 0.3071, 0.9634, 0.917], ["O", 0.0278, 0.941, 0.8883], ["O", 0.0013, 0.0091, 0.6352], ["O", 0.4786, 0.4892, 0.9602], ["Ge", 0.2815, 0.9719, 0.656], ["Ge", 0.6466, 0.6411, 0.9481], ["Ga", 0.9874, 0.1537, 0.9424], ["O", 0.1163, 0.4685, 0.7263], ["Ge", 0.2645, 0.5637, 0.7512], ["O", 0.9027, 0.9362, 0.6847], ["O", 0.9816, 0.8797, 0.8008], ["O", 0.6921, 0.7662, 0.728], ["O", 0.1525, 0.3189, 0.9583], ["O", 0.5216, 0.7646, 0.6843], ["O", 0.8357, 0.4874, 0.742], ["O", 0.4539, 0.0201, 0.8629], ["O", 0.0263, 0.5151, 0.6347], ["O", 0.5919, 0.1003, 0.9144], ["Ga", 0.3659, 0.8763, 0.9443], ["O", 0.3115, 0.0911, 0.8174], ["O", 0.7862, 0.9835, 0.7907], ["Ga", 0.5268, 0.7847, 0.7278], ["O", 0.1833, 0.1848, 0.7053], ["O", 0.6922, 0.8587, 0.6356], ["N", 0.8182, 0.6515, 0.8484], ["O", 0.101, 0.507, 0.9055], ["O", 0.8422, 0.2538, 0.7783], ["Ga", 0.1028, 0.2914, 0.7202], ["Ge", 0.712, 0.216, 0.6526], ["Ge", 0.2883, 0.2418, 0.8208], ["O", 0.3808, 0.8327, 0.8127], ["Ge", 0.1479, 0.9918, 0.7806], ["N", 0.3945, 0.7669, 0.9073], ["O", 0.5278, 0.0086, 0.9636], ["O", 0.9943, 0.123, 0.8504], ["Ge", 0.1187, 0.5846, 0.8701], ["N", 0.7071, 0.5321, 0.6902], ["O", 0.3358, 0.1258, 0.6364], ["Ga", 0.6161, 0.1665, 0.879], ["O", 0.232, 0.1782, 0.9142], ["O", 0.8959, 0.6157, 0.9055], ["O", 0.2247, 0.5413, 0.6714], ["Ge", 0.2049, 0.7367, 0.7957], ["O", 0.281, 0.2911, 0.8568], ["O", 0.7337, 0.5912, 0.7859], ["Ga", 0.6693, 0.5103, 0.6526], ["N", 0.5374, 0.4542, 0.7471], ["Ga", 0.3179, 0.3315, 0.9403], ["Ga", 0.4218, 0.0129, 0.8244], ["Ge", 0.8396, 0.177, 0.6963], ["O", 0.3786, 0.9032, 0.6691], ["O", 0.4133, 0.7051, 0.6344], ["O", 0.1989, 0.5845, 0.7834], ["Ge", 0.205, 0.0437, 0.7184], ["O", 0.047, 0.6639, 0.8134], ["O", 0.1238, 0.1344, 0.8004], ["O", 0.5132, 0.5233, 0.6386], ["O", 0.1631, 0.984, 0.6803], ["O", 0.3485, 0.0205, 0.7191], ["Ga", 0.3735, 0.9136, 0.7454], ["N", 0.8428, 0.6767, 0.6371], ["O", 0.3142, 0.6867, 0.96], ["Ge", 0.3642, 0.3265, 0.7617], ["O", 0.4521, 0.6387, 0.7593], ["N", 0.3223, 0.7291, 0.7284], ["O", 0.6053, 0.0834, 0.8127], ["Ga", 0.2676, 0.5863, 0.926], ["O", 0.6955, 0.9283, 0.8963], ["O", 0.0443, 0.9475, 0.7404], ["N", 0.2305, 0.8837, 0.7735], ["O", 0.8161, 0.3489, 0.9222], ["O", 0.8257, 0.1564, 0.9599], ["Ga", 0.9875, 0.7652, 0.8808], ["Ga", 0.9271, 0.0107, 0.8168], ["Ga", 0.2066, 0.0286, 0.9396], ["O", 0.5764, 0.0566, 0.6324], ["Ga", 0.5898, 0.5597, 0.7123], ["Ga", 0.8708, 0.9223, 0.7232], ["N", 0.4028, 0.3856, 0.7985]]}, "structure_after_r2scan": {"lattice_angstrom": [[9.567, 5.524, 0.0], [-9.567, 5.524, 0.0], [0.0, 0.0, 47.076]], "sites_fractional": [["Ga", 0.0034, 0.4997, 0.5948], ["Ga", 0.1668, 0.8335, 0.5945], ["Ga", 0.0049, 0.0071, 0.5961], ["Ga", 0.1701, 0.3361, 0.594], ["Ga", 0.3419, 0.6723, 0.597], ["Ga", 0.3353, 0.1625, 0.5983], ["Ga", 0.4993, 0.5056, 0.5981], ["Ga", 0.6694, 0.8382, 0.5966], ["Ga", 0.5105, 0.0107, 0.5944], ["Ga", 0.6692, 0.3379, 0.5954], ["Ga", 0.8358, 0.671, 0.5963], ["Ga", 0.8379, 0.1746, 0.5952], ["N", 0.1722, 0.6684, 0.5828], ["N", 0.3369, 0.9995, 0.5824], ["N", 0.1734, 0.169, 0.5828], ["N", 0.3373, 0.5051, 0.5824], ["N", 0.5051, 0.8403, 0.5824], ["N", 0.4987, 0.3357, 0.5843], ["N", 0.6674, 0.6692, 0.5829], ["N", 0.8371, 0.0063, 0.5827], ["N", 0.6732, 0.1765, 0.5808], ["N", 0.8374, 0.5044, 0.5826], ["N", 0.0018, 0.838, 0.5821], ["N", 0.0045, 0.3367, 0.5808], ["Ga", 0.1681, 0.6668, 0.5411], ["Ga", 0.3339, 0.0003, 0.5409], ["Ga", 0.1677, 0.1665, 0.5412], ["Ga", 0.3346, 0.5012, 0.541], ["Ga", 0.5008, 0.8341, 0.541], ["Ga", 0.4991, 0.3337, 0.5419], ["Ga", 0.6664, 0.6667, 0.5414], ["Ga", 0.8337, 0.0008, 0.5412], ["Ga", 0.6678, 0.1682, 0.5401], ["Ga", 0.8338, 0.5007, 0.5409], ["Ga", 0.9996, 0.8338, 0.5408], ["Ga", 0.0003, 0.3336, 0.5401], ["N", 0.0, 0.5, 0.5272], ["N", 0.1667, 0.8333, 0.5272], ["N", 0.0, 0.0, 0.5272], ["N", 0.1667, 0.3333, 0.5272], ["N", 0.3333, 0.6667, 0.5272], ["N", 0.3333, 0.1667, 0.5272], ["N", 0.5, 0.5, 0.5272], ["N", 0.6667, 0.8333, 0.5272], ["N", 0.5, 0.0, 0.5272], ["N", 0.6667, 0.3333, 0.5272], ["N", 0.8333, 0.6667, 0.5272], ["N", 0.8333, 0.1667, 0.5272], ["Ga", 0.0, 0.5, 0.4857], ["Ga", 0.1667, 0.8333, 0.4857], ["Ga", 0.0, 0.0, 0.4857], ["Ga", 0.1667, 0.3333, 0.4857], ["Ga", 0.3333, 0.6667, 0.4857], ["Ga", 0.3333, 0.1667, 0.4857], ["Ga", 0.5, 0.5, 0.4857], ["Ga", 0.6667, 0.8333, 0.4857], ["Ga", 0.5, 0.0, 0.4857], ["Ga", 0.6667, 0.3333, 0.4857], ["Ga", 0.8333, 0.6667, 0.4857], ["Ga", 0.8333, 0.1667, 0.4857], ["N", 0.1667, 0.6667, 0.4721], ["N", 0.3333, 1.0, 0.4721], ["N", 0.1667, 0.1667, 0.4721], ["N", 0.3333, 0.5, 0.4721], ["N", 0.5, 0.8333, 0.4721], ["N", 0.5, 0.3333, 0.4721], ["N", 0.6667, 0.6667, 0.4721], ["N", 0.8333, 1.0, 0.4721], ["N", 0.6667, 0.1667, 0.4721], ["N", 0.8333, 0.5, 0.4721], ["N", 0.0, 0.8333, 0.4721], ["N", 1.0, 0.3333, 0.4721], ["Ga", 0.1667, 0.6667, 0.4305], ["Ga", 0.3333, 1.0, 0.4305], ["Ga", 0.1667, 0.1667, 0.4305], ["Ga", 0.3333, 0.5, 0.4305], ["Ga", 0.5, 0.8333, 0.4305], ["Ga", 0.5, 0.3333, 0.4305], ["Ga", 0.6667, 0.6667, 0.4305], ["Ga", 0.8333, 1.0, 0.4305], ["Ga", 0.6667, 0.1667, 0.4305], ["Ga", 0.8333, 0.5, 0.4305], ["Ga", 0.0, 0.8333, 0.4305], ["Ga", 1.0, 0.3333, 0.4305], ["N", 0.0, 0.5, 0.4169], ["N", 0.1667, 0.8333, 0.4169], ["N", 0.0, 0.0, 0.4169], ["N", 0.1667, 0.3333, 0.4169], ["N", 0.3333, 0.6667, 0.4169], ["N", 0.3333, 0.1667, 0.4169], ["N", 0.5, 0.5, 0.4169], ["N", 0.6667, 0.8333, 0.4169], ["N", 0.5, 0.0, 0.4169], ["N", 0.6667, 0.3333, 0.4169], ["N", 0.8333, 0.6667, 0.4169], ["N", 0.8333, 0.1667, 0.4169], ["Ga", 0.0, 0.5, 0.3753], ["Ga", 0.1667, 0.8333, 0.3753], ["Ga", 0.0, 0.0, 0.3753], ["Ga", 0.1667, 0.3333, 0.3753], ["Ga", 0.3333, 0.6667, 0.3753], ["Ga", 0.3333, 0.1667, 0.3753], ["Ga", 0.5, 0.5, 0.3753], ["Ga", 0.6667, 0.8333, 0.3753], ["Ga", 0.5, 0.0, 0.3753], ["Ga", 0.6667, 0.3333, 0.3753], ["Ga", 0.8333, 0.6667, 0.3753], ["Ga", 0.8333, 0.1667, 0.3753], ["N", 0.1667, 0.6667, 0.3617], ["N", 0.3333, 1.0, 0.3617], ["N", 0.1667, 0.1667, 0.3617], ["N", 0.3333, 0.5, 0.3617], ["N", 0.5, 0.8333, 0.3617], ["N", 0.5, 0.3333, 0.3617], ["N", 0.6667, 0.6667, 0.3617], ["N", 0.8333, 1.0, 0.3617], ["N", 0.6667, 0.1667, 0.3617], ["N", 0.8333, 0.5, 0.3617], ["N", 0.0, 0.8333, 0.3617], ["N", 1.0, 0.3333, 0.3617], ["H", 0.3333, 1.0, 0.3401], ["H", 0.1667, 0.1667, 0.3401], ["H", 0.3333, 0.5, 0.3401], ["H", 0.5, 0.8333, 0.3401], ["H", 0.6667, 0.6667, 0.3401], ["H", 0.6667, 0.1667, 0.3401], ["H", 0.8333, 0.5, 0.3401], ["H", 0.0, 0.8333, 0.3401], ["H", 1.0, 0.3333, 0.3401], ["Ga", 0.9954, 0.5019, 0.9987], ["Ga", 0.1656, 0.8331, 0.0003], ["Ga", 0.999, 0.9951, 0.998], ["Ga", 0.1598, 0.3271, 0.9989], ["Ga", 0.3269, 0.6635, 0.9995], ["Ga", 0.3323, 0.1657, 0.0005], ["Ga", 0.4925, 0.4924, 0.0009], ["Ga", 0.6613, 0.8252, 0.9999], ["Ga", 0.4997, 0.9983, 0.0028], ["Ga", 0.6636, 0.3283, 0.002], ["Ga", 0.8252, 0.6543, 0.9985], ["Ga", 0.8294, 0.1619, 0.0008], ["N", 0.1629, 0.6652, 0.0137], ["N", 0.3332, 0.0009, 0.0147], ["N", 0.1623, 0.1631, 0.0135], ["N", 0.3259, 0.4954, 0.0126], ["N", 0.4957, 0.8271, 0.0138], ["N", 0.4975, 0.3306, 0.0143], ["N", 0.6615, 0.6587, 0.014], ["N", 0.8315, 0.9948, 0.0124], ["N", 0.667, 0.163, 0.0153], ["N", 0.83, 0.495, 0.0145], ["N", 0.9934, 0.8267, 0.012], ["N", 0.9966, 0.3327, 0.0122], ["Ga", 0.166, 0.6665, 0.0549], ["Ga", 0.3332, 0.0005, 0.0556], ["Ga", 0.1658, 0.1661, 0.0548], ["Ga", 0.332, 0.4995, 0.0547], ["Ga", 0.4994, 0.8319, 0.0551], ["Ga", 0.4997, 0.333, 0.0555], ["Ga", 0.6666, 0.6655, 0.055], ["Ga", 0.8335, 0.999, 0.0545], ["Ga", 0.6671, 0.1665, 0.056], ["Ga", 0.8336, 0.5001, 0.0553], ["Ga", 0.9987, 0.8324, 0.0542], ["Ga", 0.9999, 0.3341, 0.0544], ["N", 0.0, 0.5, 0.0688], ["N", 0.1667, 0.8333, 0.0688], ["N", 0.0, 0.0, 0.0688], ["N", 0.1667, 0.3333, 0.0688], ["N", 0.3333, 0.6667, 0.0688], ["N", 0.3333, 0.1667, 0.0688], ["N", 0.5, 0.5, 0.0688], ["N", 0.6667, 0.8333, 0.0688], ["N", 0.5, 0.0, 0.0688], ["N", 0.6667, 0.3333, 0.0688], ["N", 0.8333, 0.6667, 0.0688], ["N", 0.8333, 0.1667, 0.0688], ["Ga", 0.0, 0.5, 0.1103], ["Ga", 0.1667, 0.8333, 0.1103], ["Ga", 0.0, 0.0, 0.1103], ["Ga", 0.1667, 0.3333, 0.1103], ["Ga", 0.3333, 0.6667, 0.1103], ["Ga", 0.3333, 0.1667, 0.1103], ["Ga", 0.5, 0.5, 0.1103], ["Ga", 0.6667, 0.8333, 0.1103], ["Ga", 0.5, 0.0, 0.1103], ["Ga", 0.6667, 0.3333, 0.1103], ["Ga", 0.8333, 0.6667, 0.1103], ["Ga", 0.8333, 0.1667, 0.1103], ["N", 0.1667, 0.6667, 0.1239], ["N", 0.3333, 1.0, 0.1239], ["N", 0.1667, 0.1667, 0.1239], ["N", 0.3333, 0.5, 0.1239], ["N", 0.5, 0.8333, 0.1239], ["N", 0.5, 0.3333, 0.1239], ["N", 0.6667, 0.6667, 0.1239], ["N", 0.8333, 1.0, 0.1239], ["N", 0.6667, 0.1667, 0.1239], ["N", 0.8333, 0.5, 0.1239], ["N", 0.0, 0.8333, 0.1239], ["N", 1.0, 0.3333, 0.1239], ["Ga", 0.1667, 0.6667, 0.1655], ["Ga", 0.3333, 1.0, 0.1655], ["Ga", 0.1667, 0.1667, 0.1655], ["Ga", 0.3333, 0.5, 0.1655], ["Ga", 0.5, 0.8333, 0.1655], ["Ga", 0.5, 0.3333, 0.1655], ["Ga", 0.6667, 0.6667, 0.1655], ["Ga", 0.8333, 1.0, 0.1655], ["Ga", 0.6667, 0.1667, 0.1655], ["Ga", 0.8333, 0.5, 0.1655], ["Ga", 0.0, 0.8333, 0.1655], ["Ga", 1.0, 0.3333, 0.1655], ["N", 0.0, 0.5, 0.1791], ["N", 0.1667, 0.8333, 0.1791], ["N", 0.0, 0.0, 0.1791], ["N", 0.1667, 0.3333, 0.1791], ["N", 0.3333, 0.6667, 0.1791], ["N", 0.3333, 0.1667, 0.1791], ["N", 0.5, 0.5, 0.1791], ["N", 0.6667, 0.8333, 0.1791], ["N", 0.5, 0.0, 0.1791], ["N", 0.6667, 0.3333, 0.1791], ["N", 0.8333, 0.6667, 0.1791], ["N", 0.8333, 0.1667, 0.1791], ["Ga", 0.0, 0.5, 0.2207], ["Ga", 0.1667, 0.8333, 0.2207], ["Ga", 0.0, 0.0, 0.2207], ["Ga", 0.1667, 0.3333, 0.2207], ["Ga", 0.3333, 0.6667, 0.2207], ["Ga", 0.3333, 0.1667, 0.2207], ["Ga", 0.5, 0.5, 0.2207], ["Ga", 0.6667, 0.8333, 0.2207], ["Ga", 0.5, 0.0, 0.2207], ["Ga", 0.6667, 0.3333, 0.2207], ["Ga", 0.8333, 0.6667, 0.2207], ["Ga", 0.8333, 0.1667, 0.2207], ["N", 0.1667, 0.6667, 0.2343], ["N", 0.3333, 1.0, 0.2343], ["N", 0.1667, 0.1667, 0.2343], ["N", 0.3333, 0.5, 0.2343], ["N", 0.5, 0.8333, 0.2343], ["N", 0.5, 0.3333, 0.2343], ["N", 0.6667, 0.6667, 0.2343], ["N", 0.8333, 1.0, 0.2343], ["N", 0.6667, 0.1667, 0.2343], ["N", 0.8333, 0.5, 0.2343], ["N", 0.0, 0.8333, 0.2343], ["N", 1.0, 0.3333, 0.2343], ["H", 0.3333, 1.0, 0.2559], ["H", 0.1667, 0.1667, 0.2559], ["H", 0.3333, 0.5, 0.2559], ["H", 0.5, 0.8333, 0.2559], ["H", 0.6667, 0.6667, 0.2559], ["H", 0.6667, 0.1667, 0.2559], ["H", 0.8333, 0.5, 0.2559], ["H", 0.0, 0.8333, 0.2559], ["H", 1.0, 0.3333, 0.2559], ["N", 0.5522, 0.9267, 0.7557], ["Ga", 0.8287, 0.4793, 0.7028], ["N", 0.7751, 0.2942, 0.6875], ["Ga", 0.104, 0.1247, 0.8827], ["O", 0.6246, 0.3227, 0.8719], ["O", 0.6854, 0.0416, 0.6754], ["N", 0.0068, 0.6257, 0.6904], ["Ga", 0.8291, 0.834, 0.6502], ["Ga", 0.5242, 0.5577, 0.7848], ["Ga", 0.3128, 0.8628, 0.8861], ["O", 0.2094, 0.5188, 0.8533], ["Ge", 0.8573, 0.517, 0.9382], ["O", 0.4982, 0.637, 0.8662], ["Ga", 0.5303, 0.8857, 0.6568], ["O", 0.1603, 0.3363, 0.6325], ["Ge", 0.7706, 0.4522, 0.855], ["Ga", 0.8761, 0.6649, 0.8092], ["Ge", 0.6783, 0.1745, 0.945], ["Ge", 0.5427, 0.7503, 0.8987], ["N", 0.0045, 0.2402, 0.6804], ["O", 0.5877, 0.2621, 0.7764], ["Ga", 0.0553, 0.0913, 0.6709], ["N", 0.1384, 0.7477, 0.8696], ["O", 0.2202, 0.3594, 0.7508], ["Ga", 0.565, 0.8631, 0.7948], ["Ga", 0.7553, 0.0721, 0.7603], ["Ge", 0.6695, 0.4291, 0.7609], ["O", 0.9252, 0.4419, 0.8649], ["O", 0.3294, 0.1851, 0.9616], ["O", 0.9927, 0.5334, 0.9603], ["Ge", 0.0562, 0.3807, 0.6529], ["N", 0.8747, 0.0992, 0.7288], ["O", 0.5743, 0.7039, 0.8099], ["O", 0.1439, 0.8175, 0.6341], ["Ga", 0.9196, 0.3128, 0.8954], ["O", 0.7634, 0.3907, 0.8198], ["O", 0.6479, 0.7852, 0.962], ["O", 0.3161, 0.4555, 0.9112], ["O", 0.2037, 0.8763, 0.9627], ["O", 0.2578, 0.128, 0.7558], ["O", 0.6636, 0.3382, 0.6356], ["Ge", 0.3994, 0.5876, 0.665], ["Ge", 0.8253, 0.0336, 0.8739], ["Ga", 0.6616, 0.698, 0.8446], ["O", 0.0212, 0.0144, 0.9581], ["O", 0.7746, 0.1652, 0.8678], ["Ge", 0.7014, 0.2394, 0.7994], ["Ga", 0.9929, 0.6585, 0.653], ["N", 0.7784, 0.6034, 0.9593], ["Ga", 0.1633, 0.6209, 0.7012], ["N", 0.9629, 0.1638, 0.9023], ["O", 0.6111, 0.6474, 0.9124], ["O", 0.7662, 0.8897, 0.846], ["O", 0.6637, 0.3034, 0.9637], ["O", 0.8535, 0.2327, 0.6329], ["Ga", 0.32, 0.4646, 0.8712], ["O", 0.4055, 0.4906, 0.6944], ["O", 0.3025, 0.9585, 0.9167], ["O", 0.0123, 0.9304, 0.8867], ["O", 0.9917, 0.9992, 0.6355], ["O", 0.4733, 0.484, 0.9604], ["Ge", 0.2709, 0.9625, 0.656], ["Ge", 0.6408, 0.6351, 0.9481], ["Ga", 0.9832, 0.1471, 0.942], ["O", 0.1005, 0.4565, 0.7261], ["Ge", 0.2474, 0.5507, 0.7514], ["O", 0.8911, 0.924, 0.6849], ["O", 0.9527, 0.855, 0.7985], ["O", 0.6754, 0.7509, 0.7281], ["O", 0.1473, 0.3132, 0.9584], ["O", 0.5062, 0.752, 0.6846], ["O", 0.8184, 0.4761, 0.7422], ["O", 0.453, 0.9951, 0.8635], ["O", 0.0148, 0.5056, 0.6348], ["O", 0.5862, 0.0901, 0.9151], ["Ga", 0.3647, 0.8722, 0.9439], ["O", 0.3243, 0.0968, 0.8265], ["O", 0.7722, 0.9683, 0.7905], ["Ga", 0.5101, 0.7705, 0.7282], ["O", 0.1691, 0.173, 0.7054], ["O", 0.6822, 0.8494, 0.6356], ["N", 0.8022, 0.6354, 0.8485], ["O", 0.0915, 0.4957, 0.9054], ["O", 0.8284, 0.2396, 0.7785], ["Ga", 0.0881, 0.28, 0.7201], ["Ge", 0.7001, 0.2054, 0.6528], ["Ge", 0.2795, 0.2249, 0.8217], ["O", 0.3653, 0.8179, 0.8128], ["Ge", 0.115, 0.9655, 0.7777], ["N", 0.3849, 0.7576, 0.908], ["O", 0.5234, 0.0059, 0.9639], ["O", 0.981, 0.1085, 0.8495], ["Ge", 0.1057, 0.5737, 0.8702], ["N", 0.6909, 0.5179, 0.6903], ["O", 0.325, 0.1162, 0.6364], ["Ga", 0.6057, 0.1503, 0.8792], ["O", 0.2214, 0.1684, 0.9144], ["O", 0.8826, 0.6024, 0.9051], ["O", 0.21, 0.5293, 0.6714], ["Ge", 0.1891, 0.7243, 0.7963], ["O", 0.2624, 0.2808, 0.857], ["O", 0.7124, 0.5701, 0.7865], ["Ga", 0.6579, 0.5012, 0.6526], ["N", 0.5183, 0.4373, 0.7471], ["Ga", 0.3111, 0.3247, 0.9399], ["Ga", 0.413, 0.998, 0.8255], ["Ge", 0.8249, 0.1637, 0.6965], ["O", 0.3683, 0.8945, 0.6693], ["O", 0.4011, 0.6966, 0.6348], ["O", 0.1805, 0.5718, 0.7834], ["Ge", 0.1962, 0.0354, 0.7183], ["O", 0.0308, 0.6502, 0.8142], ["O", 0.1151, 0.1053, 0.8015], ["O", 0.503, 0.5149, 0.6384], ["O", 0.153, 0.974, 0.6805], ["O", 0.3376, 0.0086, 0.7195], ["Ga", 0.3587, 0.9005, 0.7462], ["N", 0.8323, 0.6672, 0.6373], ["O", 0.3089, 0.6802, 0.9603], ["Ge", 0.3446, 0.3106, 0.7616], ["O", 0.4344, 0.6232, 0.7595], ["N", 0.3067, 0.7166, 0.7288], ["O", 0.5939, 0.0676, 0.8127], ["Ga", 0.2567, 0.5772, 0.9266], ["O", 0.6887, 0.9152, 0.8967], ["O", 0.0293, 0.9325, 0.7401], ["N", 0.2176, 0.8759, 0.7751], ["O", 0.8104, 0.3393, 0.9222], ["O", 0.8223, 0.1509, 0.96], ["Ga", 0.9734, 0.7541, 0.8806], ["Ga", 0.9105, 0.9915, 0.8169], ["Ga", 0.2044, 0.0236, 0.9399], ["O", 0.5662, 0.0477, 0.6324], ["Ga", 0.5725, 0.5441, 0.7124], ["Ga", 0.8517, 0.9076, 0.7229], ["N", 0.3831, 0.3684, 0.7983]]}, "definitions": "The barrier for holes is the channel's valence edge less the insulator's, and that for electrons is the insulator's conduction edge less the channel's. By our own rule, the glass's valence edge passes over one filled level for every 20 anions, which in oxides usually puts it 0.2 to 0.7 eV under the highest, and with nitrogen can put it further. Its conduction edge passes over up to as many empty levels that are spread over fewer than ten atoms.", "run_times": ["r²SCAN and HSE06 on the channel's crystal (4 atoms): 11 s on 16 vCPUs (Intel Xeon).", "melt, quench and vibrations of the glass with PET-MAD, 6 runs (122 atoms): 2,228 to 2,553 s each on 4 vCPUs (AMD EPYC).", "r²SCAN relaxation of the glass in the DFT code, 6 runs (122 atoms): 348 to 610 s each on 16 vCPUs (Intel Xeon).", "levels of the glass in the DFT code, once with HSE06 and twice with dielectric-dependent PBE0, 6 runs (122 atoms): 679 to 1,600 s each on 16 vCPUs (Intel Xeon).", "melt and quench of the insulator on the channel with PET-MAD, 10 runs (304 atoms): 1,216 to 1,947 s each on 16 vCPUs (AMD EPYC).", "r²SCAN relaxation of the stack in the DFT code, 10 runs (394 atoms): 496 to 2,121 s each on 16 vCPUs (Intel Xeon)."]}